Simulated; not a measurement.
{"formula": "ZnSe", "space_group": "F-43m", "property": "barrier to an ion's migration", "of": {"ion": "Zn", "charge": 2, "mechanism": "interstitial", "path": "the easiest"}, "method": {"name": "r²SCAN in a supercell, on paths from nudged elastic bands in the learned potential PET-MAD", "program": "The DFT code, with UPET 0.3.1 and ASE 3.30 for the paths", "known_error": "For insulators' own interstitials we have compared only four barriers with measurements, and plain r²SCAN was 0.2 to 0.4 eV too low for F in three fluorites, and 0.06 for Ag in AgBr."}, "notes": ["The barrier is the least energy, above the lowest form of one isolated interstitial, at which the hops that were found join into an endless path. The energy to make the interstitial, its binding to other defects, and zero-point motion are left out.", "The supercell has 54 atoms and repeats every 12.0 Å, with the crystal's lattice held. The interstitial is made by adding Zn²⁺, against a uniform background charge, so no polaron goes with it.", "The potential's own values and the hops' lengths come from structures that the learned potential PET-MAD relaxed and DFT didn't. The potential was trained on r²SCAN, and has no notion of charge.", "Within one search, any second potential only recalculates the energies, with no atom moved, and its figures aren't given here.", "The search follows a limited number of forms and hops, and can miss a lower path.", "Fixed settings of the search for hops, unless a run says otherwise: BFGS relaxes the defect's forms to 0.015 eV/Å or for 150 steps, whichever comes first. A band starts with 5 to 9 images between its ends, and has springs of 1 eV/Å² and the improved tangent. FIRE moves it to 0.3 eV/Å or for 25 steps, and then, with its top image climbing and looser limits for the others, to 0.04 eV/Å or for 80 steps. A band that passes a resting place is split there. A top image that hasn't settled is then moved on its own, by BFGS. A hop is given up if its ends relax to other places, if over 0.12 eV/Å is left on its top image, or if an atom jumps over 2.2 Å between images. In a larger cell BFGS relaxes each form and saddle to 0.01 eV/Å or for 110 steps, with a saddle kept from moving along its band. Any band still running 120 minutes into the search is stopped, and so is any relaxation at 180 minutes.", "Fixed settings of DFT's correction of a hop: it takes up to 10 quasi-Newton steps, which start from the potential's force constants and move no atom over 0.2 Å. They end once the next is predicted to change the energy by under 0.02 eV, or 0.06 after the last that is allowed, and that change is added. A saddle whose first forces reach 0.15 eV/Å (rms) is also tested by a step off it.", "The remaining notes are on the crystal's structure and ground state.", "The gap in r²SCAN is typically 20 to 30% too narrow, by our tests."], "caution": "Some of these results are doubtful; see the notes after them.", "structure": {"cell": {"a": 5.666}, "sites": [["Zn", "4a", 0, 0, 0], ["Se", "4c", 0.25, 0.25, 0.25]], "relaxed_in": "r²SCAN", "starting_structure": "a measured one from the Crystallography Open Database"}, "values": {"barrier_eV": 0.53, "path_crosses_the_crystal": "in all three directions", "hops_calculated_in_DFT": [{"between": "form A and form B", "length_Å": 2.44, "direction": "along ⟨111⟩", "saddle_above_the_lowest_form_eV": 0.53}], "energy_above_the_lowest_form_eV": {"form A": 0.0, "form B": 0.51}, "neighbours_of_the_moving_ion": {"at_the_limiting_saddle": "3 Se at 2.55 Å and 4 Zn at 2.61 to 2.98 Å", "nearest_other_atom_there": "Se at 3.11 Å", "nearest_Se_there_had_they_not_moved": "2.59 Å"}, "by_the_learned_potential_alone": {"barrier_without_size_correction_eV": null, "energies_along_the_limiting_hop_without_size_correction_eV": [0.0, 0.14, 0.36, 0.48, 0.51, 0.44, 0.37], "limiting_hop_bows_by_Å": 0.0}}, "ground_state": {"method": "r²SCAN", "program": "dft", "energy_above_hull_meV_per_atom": 0, "magnetic_order": "none"}, "notes_on_the_results": {"notes": ["As the potential relaxes it in this supercell, without DFT, the interstitial can rest in several forms. Form A is at (0.00, 0.00, 0.50), with 4 Se at 2.47 Å and 6 Zn at 2.97 Å. Form B, which is 0.37 eV higher, is at (0.25, 0.25, 0.75), with 6 Se at 2.83 to 2.87 Å and 4 Zn at 2.60 Å.", "The barrier isn't corrected for the strain between the defect and its periodic copies, which is often worth 0.1 eV. The potential's correction, from a cell of 324 atoms (20.8 Å), wasn't applied, since its energies, on structures that it relaxed and DFT didn't, shift there against each other by up to 0.24 eV, which is more than strain would explain, so the cell's size may matter more than usual.", "On the potential's interstitial and saddle, r²SCAN found forces of 0.12 eV/Å (rms). Relaxing them in r²SCAN moved atoms by up to 0.38 Å. That took 1 step for the interstitial and 2 steps for the saddle.", "The potential's own barrier has no value, since the interstitial's forms shift against each other by 0.24 eV between supercells of 54 and 324 atoms. Taken as they stand, its energies give 0.51 eV in this supercell."]}, "run_times": {"this_property": ["The learned potential PET-MAD, relaxations and nudged elastic bands for an interstitial's hops (55 atoms, at least 2 paths, minima and saddles relaxed again with 325 atoms): 79 s on 16 vCPUs (AMD EPYC).", "The learned potential PET-MAD, finite-difference Hessian to precondition DFT's steps, 3 runs (55 atoms): 44 to 49 s each on 4 vCPUs (Intel Xeon), summing to 2.3 min.", "r²SCAN single point, 8 runs (55 atoms, 1 k-point, charged cell): 81 s to 2.7 min each on 4 vCPUs (Intel Xeon), summing to 16 min.", "Together these used 96 vCPU-minutes."]}}